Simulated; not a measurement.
{"title": "the first reaction of Cl₂ near the Ge–Ge back bond of (*Ge)GeF₃, on Ge(111), with one F on each top Ge atom (after 2 F₂)", "sort": "an etchant's first reaction at a bond", "process": "chemical etching, by neutral molecules or atoms in a vacuum, with no ions, light or solvent", "equation": "the surface + Cl₂(g) → Cl (on a further Ge38) + Cl (on a further Ge52), with the surface's Ge29–Ge38 and Ge37–Ge52 parted, and Ge37–F76 formed", "notation": "A star marks an atom that is bound to the rest of the solid, a dot a dangling bond, and (g) one molecule or atom in the gas.", "surface": "Ge(111), with one F on each top Ge atom. It was made from the H-ended face, with F in place of each H. The surface had already been through (*Ge)₃GeF + F₂(g) → (*Ge)₂GeF₂ + *GeF. Then came (*Ge)₂GeF₂ + F₂(g) → (*Ge)GeF₃ + *GeF. Each earlier step gave the lowest such product that a search found, whatever its barrier. A freer search of one of those steps ended with another bond broken, and the search for this step didn't start from that form, whatever its energy.", "molecules": ["Cl₂, chlorine"], "method": {"slab": "The slab was cut from the bulk crystal, with 3 bilayers and an H-capped back. The lowest bilayer and its H are held. For this record DFT relaxed all but the 27 held atoms of the slab's 76 (Ge₅₄H₉F₁₃), in a periodic cell of 12.00 by 12.00 Å at 120° (1.25 nm²) that is 27.5 Å high.", "dft": "Plane-wave PAW DFT, with a cutoff of 570 eV (around which the plane waves fade out), a 2×2 mesh of k-points shifted from Γ by 0.5 and 0.5 of a step, Gaussian smearing of 0.01 eV and a dipole correction. Each gas is one molecule in a box, at the same cutoff. Structures were converged on r²SCAN+rVV10's own forces, to 0.03 eV/Å unless a doubt says otherwise, by our optimiser, in which a learned potential only chooses the next point. Each energy is then a single point with a search for lower electronic states, magnetic ones included. The values in HSE06-D3(BJ), rev-vdW-DF2 and RPBE are such single points on r²SCAN+rVV10's structures, and not those methods' own minima or saddles. RPBE has no dispersion term, so can put a state that dispersion binds, as it does a large adsorbed molecule, far too high.", "search": "Paths were searched with the potential PET-MAD (PET-MAD-S 1.6, learned from r²SCAN without spin), with D3(BJ) added. From 3 choices of reacting atoms it relaxed 112 poses with the bonds half made, tried to climb from 21 of them to saddles, and drove the bonds from 10 other starts, and found 19 paths, repeats included. The choices were of these sorts: end on; side on. 4 of the lowest paths were then tried in DFT. The record gives one that runs downhill from the gas if there is one, and otherwise the lowest, preferring those without side reactions. Each saddle has a negative curvature in DFT, and was followed down on both sides. A lower path, or another reaction altogether, may exist. Any barrier between the gas and the path's start wasn't searched for in DFT. Beside those counts, a second search from 40 new starts, with another learned potential, offered DFT no further path. Paths that begin after some other reaction were refused. That was so for 3 of the first search's tries, so another reaction may come first.", "zero_point_terms": "They are harmonic, from the vibrations of 10 atoms at and around the reacting bonds, with all the others held.", "warnings": "The optimiser's points go through the program's interface for dynamics, which can warn of a trajectory's energy whenever the search jumps to an unrelated structure. A real change of electronic state at a given structure shows against its single point, and is then listed as a doubt."}, "known_errors": ["Where 17 saddles from the same search were set against experiments, mostly for small molecules on silicon and metals, r²SCAN+rVV10's energy from the gas was off by 0.38 eV on average (70% of their mean size), and too low in 16. Against seven measured activation energies of eliminations from silanes, halodisilanes and germanes in the gas, r²SCAN+rVV10 with zero-point terms was off by 0.18 eV on average (8%), and missed our mark on the changes between like reactions (0.28 eV off, or about 100% of their mean size). On those molecules ωB97M-V (7%) and CCSD(T) (5%) met our marks. The highest step of one atom's removal didn't predict the measured activation energies of eight whole etches of Si and SiO₂, and missed our mark. Three of those, all by halogens or their atoms, had a stage for which no path to a stable product was found, and the other five were off by 0.8 eV on average (about 80%).", "In a random 44 steps with a whole barrier, a harder search from another seed moved that by a mean 0.04 eV (3%), and lowered no highest saddle by over 0.05 eV, but in two it found only a barrier 0.3 or 0.5 eV (5 or 48%) higher. Of eight with a partial or stray path, it lowered one by 1.05 eV (75% of those barriers' mean). Of 11 with no barrier, it gave a saddle in one. ", "Energies are electronic ones, extrapolated to no smearing, with no zero-point, thermal or entropy terms and no spin–orbit coupling. They hold for this slab and coverage, and the slab's size wasn't varied for this case.", "A surface that earlier steps prepared may not be in its lowest form. ", "Only this bond was searched, so the etchant may react more easily at another. "], "doubts": ["In the surface before the step F76 lies 2.4 Å under Ge46, where it may not get directly from the gas.", "Some of these results are doubtful; see the notes after them."], "reacting_bonds": {"mechanism_searched": "A search for the cleavage of just this bond found no path from the whole etchant and surface. So this one asked only for one Cl–Cl bond's parting beside it, and the equation tells what followed.", "how_the_search_began": "end on", "bonds_to_break": ["Cl77–Cl78"], "pairs_that_the_search_drew_together": ["Ge37–Cl77"]}, "outcome": "One saddle was found on the path.", "values": [{"quantity": "barrier", "definition": "The energy of the saddle less that of the path's start.", "eV": {"r²SCAN+rVV10": 0.91, "HSE06-D3(BJ)": 1.26, "rev-vdW-DF2": 0.65, "RPBE": 0.85}, "agreement": "The slab's 3 methods with dispersion span 0.61 eV, or 67% of r²SCAN+rVV10's value.", "zero_point_term_to_add_eV": {"r²SCAN+rVV10": -0.03}}, {"quantity": "saddle's energy from the gas", "definition": "The energy of the saddle less that of the reactants apart. It's negative where the saddle lies below the gas's level.", "eV": {"r²SCAN+rVV10": 0.62, "HSE06-D3(BJ)": 1.1, "rev-vdW-DF2": 0.48, "RPBE": 1.43}, "agreement": "The slab's 3 methods with dispersion agree on the sign, and span 0.62 eV, or 100% of r²SCAN+rVV10's value. RPBE, without dispersion, has the same sign as r²SCAN+rVV10.", "zero_point_term_to_add_eV": {"r²SCAN+rVV10": -0.01}}, {"quantity": "reverse barrier", "definition": "The energy of the saddle less that of the path's end.", "eV": {"r²SCAN+rVV10": 1.87, "HSE06-D3(BJ)": 1.92, "rev-vdW-DF2": 1.77, "RPBE": 1.83}, "agreement": "The slab's 3 methods with dispersion span 0.15 eV, or 8% of r²SCAN+rVV10's value.", "zero_point_term_to_add_eV": {"r²SCAN+rVV10": -0.02}}, {"quantity": "largest rise", "definition": "Each method's own largest rise from one state to a later one, between the reactants and the products, among the states that it calculated. In r²SCAN+rVV10 it's from the path's start to the saddle.", "eV": {"r²SCAN+rVV10": 0.91, "HSE06-D3(BJ)": 1.26, "rev-vdW-DF2": 0.65, "RPBE": 1.43}, "agreement": "The slab's 3 methods with dispersion span 0.61 eV, or 67% of r²SCAN+rVV10's value.", "zero_point_term_to_add_eV": {"r²SCAN+rVV10": -0.03}}, {"quantity": "adsorption energy", "definition": "The energy of the path's start less that of the reactants apart. It's negative where the gas binds, before it reacts. Only places near the reacting sites were searched.", "eV": {"r²SCAN+rVV10": -0.29, "HSE06-D3(BJ)": -0.16, "rev-vdW-DF2": -0.18, "RPBE": 0.58}, "agreement": "The slab's 3 methods with dispersion agree on the sign, and span 0.13 eV, or 45% of r²SCAN+rVV10's value. RPBE, without dispersion, has the opposite sign to r²SCAN+rVV10.", "zero_point_term_to_add_eV": {"r²SCAN+rVV10": 0.02}}, {"quantity": "reaction energy", "definition": "The energy of the path's end less that of the reactants apart. It's negative where the step releases energy. The product is the minimum in which this path ends, and may not be the lowest.", "eV": {"r²SCAN+rVV10": -1.25, "HSE06-D3(BJ)": -0.83, "rev-vdW-DF2": -1.29, "RPBE": -0.4}, "agreement": "The slab's 3 methods with dispersion agree on the sign, and span 0.46 eV, or 37% of r²SCAN+rVV10's value. RPBE, without dispersion, has the same sign as r²SCAN+rVV10.", "zero_point_term_to_add_eV": {"r²SCAN+rVV10": 0.01}}], "rate_constants": {"about": "log₁₀ of rates in s⁻¹ over one saddle at one site, by harmonic transition-state theory. Each takes its method's energies, and r²SCAN+rVV10's quantum vibrations of the atoms that the zero-point terms cover, with those under 50 cm⁻¹ raised to that. The spread is that of the methods with dispersion. It isn't the whole error, since tunnelling, other paths, anharmonic motion and the other atoms' entropy are left out. None is given where a barrier is too low for the theory, or from a molecule that the method binds by under 3kT. They haven't been checked against measurements, and aren't rates of growth or etching.", "tables": [{"of": "From the gas over the saddle. It's for a free site and an ideal gas at 1 Torr, and holds while adsorbed molecules mostly desorb again. None is given where they would mostly fill the site.", "rates": [{"celsius": 25, "log10_per_second": {"r²SCAN+rVV10": -8.5, "HSE06-D3(BJ)": -16.6, "rev-vdW-DF2": -6.1, "RPBE": -22.1}, "spread_in_decades": 10.5}, {"celsius": 250, "log10_per_second": {"r²SCAN+rVV10": -3.7, "HSE06-D3(BJ)": -8.3, "rev-vdW-DF2": -2.3, "RPBE": -11.5}, "spread_in_decades": 6.0}, {"celsius": 600, "log10_per_second": {"r²SCAN+rVV10": -1.0, "HSE06-D3(BJ)": -3.8, "rev-vdW-DF2": -0.2, "RPBE": -5.6}, "spread_in_decades": 3.6}]}, {"of": "From the path's start over the saddle. The molecule can desorb instead, so this doesn't rank gases by how readily they react.", "rates": [{"celsius": 25, "log10_per_second": {"r²SCAN+rVV10": -2.7, "HSE06-D3(BJ)": -8.6, "rev-vdW-DF2": 1.7, "RPBE": null}, "spread_in_decades": 10.3}, {"celsius": 250, "log10_per_second": {"r²SCAN+rVV10": 3.9, "HSE06-D3(BJ)": 0.5, "rev-vdW-DF2": 6.4, "RPBE": null}, "spread_in_decades": 5.9}, {"celsius": 600, "log10_per_second": {"r²SCAN+rVV10": 7.4, "HSE06-D3(BJ)": null, "rev-vdW-DF2": null, "RPBE": null}}]}, {"of": "Backwards from the path's end over the saddle.", "rates": [{"celsius": 25, "log10_per_second": {"r²SCAN+rVV10": -19.1, "HSE06-D3(BJ)": -20.0, "rev-vdW-DF2": -17.4, "RPBE": -18.3}, "spread_in_decades": 2.6}, {"celsius": 250, "log10_per_second": {"r²SCAN+rVV10": -5.5, "HSE06-D3(BJ)": -6.0, "rev-vdW-DF2": -4.6, "RPBE": -5.1}, "spread_in_decades": 1.4}, {"celsius": 600, "log10_per_second": {"r²SCAN+rVV10": 1.7, "HSE06-D3(BJ)": 1.4, "rev-vdW-DF2": 2.3, "RPBE": 1.9}, "spread_in_decades": 0.9}]}]}, "states": {"about": "All of these are r²SCAN+rVV10's, unless a key names another method. An atom's number is its place in the cell, and a bonded neighbour is any atom within about 1.3 times the sum of the covalent radii, which at a saddle can be a mere contact. Energies count from the surface before the step, with any arriving gas far away. An imaginary wavenumber is from DFT's curvature along a direction that the optimiser's model gave, so its size is a lower limit. Bader's charges are left out where their basins were doubtful, and on a slab with covalent bonds between like atoms, where their signs can mislead. Löwdin's are on another scale, and are too positive by the electrons that their orbitals miss, as their mean shows. A slab's gap and edges are those of the whole thin slab at its k-points, surface states and underside included, so they aren't the material's own. Those points omit Γ, so they can overstate even the slab's gap, and serve only to compare states. Where a molecule has no bound empty level, its LUMO is a state of its box. The dipole is the whole cell's, and is positive where its positive end is on top.", "in_order": [{"state": "the surface before the step", "is": "a minimum", "bonded_neighbours_Å": {"Ge37": "Ge47 2.42, Ge52 2.43, Ge46 2.46, Ge28 2.54"}, "loewdin_charges_e": {"Ge37": -0.01, "mean of all atoms": 0.03}, "gap_eV": {"r²SCAN+rVV10": 1.49, "HSE06-D3(BJ)": 1.86}, "band_edges_from_the_vacuum_eV": {"r²SCAN+rVV10": {"highest_filled": -7.62, "lowest_empty": -6.13}, "HSE06-D3(BJ)": {"highest_filled": -7.94, "lowest_empty": -6.08}}, "dipole_e_Å": -2.01}, {"state": "the arriving gas", "is": "a molecule of Cl₂", "lengths_Å": {"Cl77–Cl78": 1.99}, "bonded_neighbours_Å": {"Cl77": "Cl78 1.99", "Cl78": "Cl77 1.99"}, "loewdin_charges_e": {"Cl77": 0.05, "Cl78": 0.05, "mean of all atoms": 0.05}, "homo_lumo_gap_eV": {"r²SCAN+rVV10": 3.47, "HSE06-D3(BJ)": 4.75}}, {"state": "the path's start", "is": "a minimum", "energy_eV": -0.29, "lengths_Å": {"Cl77–Cl78": 2.0, "Ge37–Cl77": 4.08}, "bonded_neighbours_Å": {"Ge37": "Ge47 2.42, Ge52 2.43, Ge46 2.48, Ge28 2.54", "Cl77": "Cl78 2.00", "Cl78": "Cl77 2.00"}, "loewdin_charges_e": {"Ge37": 0.0, "Cl77": 0.09, "Cl78": 0.08, "mean of all atoms": 0.03}, "gap_eV": {"r²SCAN+rVV10": 1.48, "HSE06-D3(BJ)": 1.86}, "dipole_e_Å": -1.82}, {"state": "the saddle", "is": "a saddle", "energy_eV": 0.62, "lengths_Å": {"Cl77–Cl78": 2.36, "Ge37–Cl77": 2.97}, "imaginary_wavenumber_per_cm": 107, "bonded_neighbours_Å": {"Ge37": "F76 2.16, Ge47 2.43, Ge46 2.48, Ge28 2.64, Ge52 2.84", "Cl77": "Cl78 2.36, Ge52 2.42", "Cl78": "Cl77 2.36"}, "loewdin_charges_e": {"Ge37": 0.18, "Cl77": 0.01, "Cl78": -0.18, "mean of all atoms": 0.03}, "gap_eV": {"r²SCAN+rVV10": 0.61, "HSE06-D3(BJ)": 0.95}, "dipole_e_Å": -2.06, "other_bonds_since_the_reactants": "Ge52–Cl77 formed"}, {"state": "the path's end", "is": "a minimum", "energy_eV": -1.25, "lengths_Å": {"Cl77–Cl78": 3.77, "Ge37–Cl77": 3.34}, "bonded_neighbours_Å": {"Ge37": "F76 1.89, Ge47 2.43, Ge46 2.51, Ge28 2.54", "Cl77": "Ge52 2.17", "Cl78": "Ge38 2.14"}, "loewdin_charges_e": {"Ge37": 0.34, "Cl77": -0.13, "Cl78": -0.15, "mean of all atoms": 0.03}, "gap_eV": {"r²SCAN+rVV10": 0.89, "HSE06-D3(BJ)": 1.27}, "dipole_e_Å": -1.68, "other_bonds_since_the_reactants": "Ge37–F76, Ge38–Cl78 and Ge52–Cl77 formed, and Ge29–Ge38 and Ge37–Ge52 parted"}]}, "structures": {"about": "Positions in Å of the reacting groups and the atoms that hold them, with the vacuum along +z. The minima and saddles are r²SCAN+rVV10's. The slab is periodic in its plane, so two bonded atoms may be printed a cell apart.", "the path's start": "Ge28 2.05 8.02 11.76; Ge37 1.84 8.08 14.29; Ge38 -0.04 11.48 14.24; Ge46 3.19 7.28 16.20; Ge47 2.05 10.43 14.87; Ge52 -0.27 7.01 14.84; F76 4.23 8.58 13.85; Cl77 -0.14 9.39 17.60; Cl78 -0.14 11.38 17.77", "the saddle": "Ge28 2.00 8.00 11.74; Ge37 2.10 8.17 14.36; Ge38 -0.02 11.49 14.32; Ge46 3.29 7.30 16.36; Ge47 2.13 10.53 14.91; Ge52 -0.40 7.03 15.09; F76 4.15 8.58 13.85; Cl77 0.16 8.92 16.49; Cl78 -0.07 10.96 17.63", "the path's end": "Ge28 1.95 8.02 11.58; Ge37 2.26 8.34 14.09; Ge38 -0.06 11.60 15.66; Ge46 3.15 7.47 16.27; Ge47 2.05 10.59 14.98; Ge52 -0.76 6.77 15.22; F76 4.07 8.72 13.73; Cl77 0.25 7.97 16.73; Cl78 -0.02 11.57 17.80"}, "notes_on_the_results": {"doubts": ["By the path's end, Ge29–Ge38 and Ge37–Ge52 parted too. The search didn't ask for that, and the energies include it.", "In the path's end F76 bridges Ge37 and Ge40, which the equation doesn't show."]}, "run_times": ["r²SCAN+rVV10 relaxation, with the learned potential PET-MAD choosing the steps, 16 runs (72 to 78 atoms): 61 to 338 s each on 16 vCPUs (AMD EPYC, Intel Xeon).", "r²SCAN+rVV10 single point, with a search for lower electronic states, 19 runs (72 to 78 atoms): 125 to 390 s each on 16 vCPUs (AMD EPYC, AMD EPYC 9755, Intel Xeon, Intel Xeon 6975P-C).", "search for the lowest product with the learned potential PET-MAD and D3(BJ), 4 runs (74 to 78 atoms): 159 to 456 s each on 16 vCPUs (AMD EPYC, Intel Xeon).", "r²SCAN+rVV10 relaxation of a molecule in the DFT code, with the learned potential PET-MAD choosing the steps, 4 runs (2 to 5 atoms): 16 to 24 s each on 8 vCPUs (AMD EPYC).", "r²SCAN+rVV10 single point of a molecule in the DFT code, with a search for lower electronic states, 4 runs (2 to 5 atoms): 18 to 32 s each on 8 vCPUs (AMD EPYC, AMD EPYC 9755).", "relaxations with the learned potential PET-MAD and D3(BJ) (76 atoms): 165 s on 8 vCPUs (AMD EPYC).", "search for the step's paths with the learned potential PET-MAD and D3(BJ), 2 runs (78 atoms): 2,763 to 3,022 s each on 16 vCPUs (AMD EPYC, Intel Xeon).", "starts for a second search with the learned potential PET-MAD and D3(BJ), 2 runs (78 atoms): 164 to 473 s each on 8 vCPUs (AMD EPYC, Intel Xeon).", "searches for saddles and their ends with a learned potential, and not DFT, 2 runs (78 atoms): 115 to 299 s each on one shared H100.", "first guesses at the step's saddles with the learned potential PET-MAD and D3(BJ) (78 atoms): 187 s on 16 vCPUs (Intel Xeon).", "relaxations with a learned potential, and not DFT (73 atoms): 42 s on one shared H100.", "checks of the proposed structures with the learned potential PET-MAD and D3(BJ) (78 atoms): 23 s on 8 vCPUs (Intel Xeon).", "rev-vdW-DF2 single point of a molecule in the DFT code, with a search for lower electronic states, 2 runs (2 to 5 atoms): 14 to 18 s each on 8 vCPUs (AMD EPYC).", "RPBE single point of a molecule in the DFT code, with a search for lower electronic states, 2 runs (2 to 5 atoms): 6 to 10 s each on 8 vCPUs (AMD EPYC).", "HSE06-D3(BJ) single point of a molecule in the DFT code, with a search for lower electronic states, 2 runs (2 to 5 atoms): 15 to 27 s each on 8 vCPUs (AMD EPYC).", "ωB97M-V single point of a molecule in the DFT code, with a search for lower electronic states, 2 runs (2 to 5 atoms): 20 to 55 s each on 8 vCPUs (AMD EPYC).", "rev-vdW-DF2 single point, with a search for lower electronic states, 3 runs (73 to 76 atoms): 93 to 190 s each on 16 vCPUs (AMD EPYC, Intel Xeon).", "RPBE single point, with a search for lower electronic states, 3 runs (73 to 76 atoms): 112 to 170 s each on 16 vCPUs (AMD EPYC, Intel Xeon).", "HSE06-D3(BJ) single point, with a search for lower electronic states, 2 runs (73 to 76 atoms): 24 s each on one H100.", "ωB97M-V single point, with a search for lower electronic states, 2 runs (73 to 76 atoms): 60 to 61 s each on one H100.", "r²SCAN+rVV10 force constants by finite differences in the DFT code, 6 runs (73 to 78 atoms): 1,310 to 1,989 s each on 16 vCPUs (AMD EPYC 9755).", "r²SCAN+rVV10 force constants by finite differences in the DFT code, 2 runs (2 to 5 atoms): 26 to 105 s each on 8 vCPUs (AMD EPYC).", "r²SCAN+rVV10 search for saddles and their ends in the DFT code, with the learned potential PET-MAD choosing the steps (78 atoms): 1,326 s on 16 vCPUs (AMD EPYC).", "HSE06-D3(BJ) single point, with a search for lower electronic states (76 atoms): 1,566 s on 16 vCPUs (Intel Xeon).", "rev-vdW-DF2 single points on 3 structures in the DFT code, with a search for lower electronic states (78 atoms): 390 s on 16 vCPUs (AMD EPYC).", "RPBE single points on 3 structures in the DFT code, with a search for lower electronic states (78 atoms): 594 s on 16 vCPUs (Intel Xeon).", "HSE06-D3(BJ) single points on 3 structures in the DFT code, with a search for lower electronic states (78 atoms): 86 s on one H100.", "search for open lines to the bond with the learned potential PET-MAD and D3(BJ) (78 atoms): 507 s on 16 vCPUs (AMD EPYC)."]}